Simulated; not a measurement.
{"material": "monolayer MoTe₂ on Ti₃C₂Cl₂", "family": "contacts to monolayer semiconductors", "design": {"channel": "MoTe2", "contact": "Ti3C2Cl2", "face": null}, "system": "monolayer MoTe₂ on Ti₃C₂Cl₂", "channel": "MoTe₂", "contact": "Ti₃C₂Cl₂", "contact_structure": "chlorine-ended MXene", "contact_face": "(0001)", "method": "One unstrained sheet on a slab of the contact, relaxed in r²SCAN+rVV10 by our DFT code, with 0.1 eV of Gaussian smearing, from a structure that the learned potential PET-MAD had chosen and relaxed. The free sheet's HSE06 band edges, with spin–orbit shifts from r²SCAN in VASP, are placed by the electrostatic potential at the sheet's innermost atoms. The values are the cells' weighted mean.", "check_against_measurements": {"summary": "Against published spectra of 18 monolayers on clean conductors (such as those of Bruix et al.), hole barriers were 0.20 eV off (root mean square, and 0.64 at worst), and the change from one channel to another 0.13 eV off, while three monolayer transistors' electron barriers (Xing et al. and Liu et al.) were 0.16 to 0.63 eV under the calculated ones. The change from one contact to another is much less sure: in those spectra it was 0.23 eV off, no better than predicting no change (0.20), and in devices, mostly of thicker flakes that were calculated as one sheet, it was 0.34 eV off against 0.42, a gain that rests on one laboratory's series, with only 5 of 14 large calculated changes measured at half their size or more. One more measured contact gave no result, as its relaxation didn't settle. A later comparison, with one spectrum each of MoSSe, WSSe, PtTe₂, phosphorene, arsenene and PbI₂ (such as that of Sakano et al.), was worse: their hole barriers were 0.38 eV off (0.73 for phosphorene), and a change of channel 0.41 eV, against 0.73 for predicting none. Beyond those, only the dichalcogenides of Mo and W, PtSe₂, InSe and GaSe were compared. The other properties, the metallic compounds and most of the other contacts weren't.", "properties": {"electron barrier": {"bar": "missed, with an error of 0.23 eV in a change of contact in spectra, against 0.20 for predicting no change, though it met the bar in devices and, over all the spectra, for a change of channel", "least_change_taken_as_resolved": "0.45 eV"}, "hole barrier": {"bar": "missed, with an error of 0.23 eV in a change of contact in spectra, against 0.20 for predicting no change, though it met the bar in devices and, over all the spectra, for a change of channel", "least_change_taken_as_resolved": "0.45 eV"}}, "failed": {"a barrier's change between two contacts, against spectra": "an error in a change of 0.23 eV, against a bar of 0.40 and 0.20 for predicting no change, though it beat that against devices"}}, "limits": "This is an ideal, clean and static contact to an undoped sheet, unlike a metal that is evaporated straight onto one. The free sheet's edges are moved rigidly, which leaves out the contact's screening of the gap and the mixing of their states. Barriers read from transistors can be far lower. Only pure Fe, Co and Ni have spin, and no charge density wave is looked for, though a contact's free top layer can relax into one. The sheet can shift one thin slab's work function by up to about 0.3 eV.", "definitions": "The electron barrier is the sheet's conduction edge less the Fermi level, and the hole barrier the Fermi level less its valence edge. The spacing is between the two facing planes of atoms. The work of separation parts the two without letting either relax.", "free_sheet": {"structure": "2H", "lattice_A": [3.539, 3.539], "ionisation_energy_eV": 5.079, "electron_affinity_eV": 3.703}, "values": {"electron_barrier_eV": 0.881, "hole_barrier_eV": 0.495, "work_function_of_slab_underside_eV": 4.512, "vacuum_level_change_on_adding_sheet_eV": 0.077, "rigid_work_of_separation_J_per_m2": 0.263, "spacing_between_outer_planes_A": 3.633}, "cells": [{"contact_thickness": "1 layer", "contact_strains": [-0.0165, -0.0165], "area_A2": 75.92, "weight": 0.243, "values": {"electron_barrier_eV": 0.799, "hole_barrier_eV": 0.577, "work_function_of_slab_underside_eV": 4.428, "vacuum_level_change_on_adding_sheet_eV": 0.079, "rigid_work_of_separation_J_per_m2": 0.269, "spacing_between_outer_planes_A": 3.641}, "largest_force_eV_per_A": 0.009, "structure_from_learned_potential": {"cell_A": [[-1.769, 9.194, 0.0], [-7.078, -6.129, 0.0], [0.0, 0.0, 29.367]], "symbols": ["Mo", "Te", "Te", "Mo", "Te", "Te", "Mo", "Te", "Te", "Mo", "Te", "Te", "Mo", "Te", "Te", "Mo", "Te", "Te", "Mo", "Te", "Te", "Cl", "Cl", "Cl", "Cl", "Cl", "Cl", "Cl", "Cl", "Cl", "Ti", "Ti", "Ti", "Ti", "Ti", "Ti", "Ti", "Ti", "Ti", "C", "C", "C", "C", "C", "C", "C", "C", "C", "Ti", "Ti", "Ti", "Ti", "Ti", "Ti", "Ti", "Ti", "Ti", "C", "C", "C", "C", "C", "C", "C", "C", "C", "Ti", "Ti", "Ti", "Ti", "Ti", "Ti", "Ti", "Ti", "Ti", "Cl", "Cl", "Cl", "Cl", "Cl", "Cl", "Cl", "Cl", "Cl"], "positions_A": [[-7.063, 4.625, 20.574], [-7.064, 6.666, 22.364], [-7.062, 6.663, 18.767], [-8.833, 7.688, 20.568], [-8.832, 9.728, 22.364], [-8.828, 9.733, 18.768], [-5.294, 7.684, 20.57], [-5.294, 9.727, 22.365], [-5.297, 9.726, 18.773], [-7.064, 10.753, 20.573], [-7.063, 12.794, 22.367], [-7.062, 12.796, 18.774], [-1.753, 7.689, 20.571], [-1.756, 9.73, 22.366], [-1.755, 9.737, 18.777], [-3.528, 10.754, 20.572], [-3.523, 12.795, 22.364], [-3.528, 12.797, 18.769], [-5.294, 13.817, 20.574], [-5.292, 15.86, 22.365], [-5.287, 15.857, 18.772], [-1.187, 6.127, 15.124], [-3.54, 4.089, 15.124], [-0.586, 3.061, 15.124], [-5.898, 2.041, 15.123], [-2.944, 1.026, 15.115], [-0.002, -0.007, 15.112], [-5.31, -1.016, 15.126], [-2.367, -2.039, 15.115], [-4.722, -4.089, 15.123], [-7.667, 1.702, 13.4], [-2.951, 5.79, 13.401], [-7.078, -1.361, 13.403], [-5.309, 3.747, 13.403], [-2.359, 2.727, 13.401], [-6.488, -4.426, 13.4], [-4.719, 0.682, 13.401], [-1.771, -0.339, 13.396], [-4.132, -2.382, 13.401], [-6.488, 0.339, 12.346], [-1.77, 4.427, 12.346], [-5.9, -2.724, 12.346], [-4.129, 2.384, 12.346], [-1.18, 1.363, 12.344], [-7.078, 3.404, 12.346], [-3.541, -0.682, 12.344], [-2.36, 7.49, 12.344], [-4.721, 5.448, 12.346], [-1.18, 6.13, 11.06], [-3.54, 4.088, 11.061], [-0.59, 3.066, 11.06], [-5.898, 2.044, 11.061], [-2.95, 1.023, 11.06], [-0.0, 0.001, 11.06], [-5.31, -1.021, 11.06], [-2.361, -2.042, 11.06], [-4.719, -4.085, 11.061], [-7.667, 1.703, 9.775], [-2.949, 5.789, 9.775], [-7.078, -1.362, 9.775], [-5.308, 3.746, 9.775], [-2.359, 2.724, 9.775], [-6.488, -4.427, 9.775], [-4.718, 0.681, 9.775], [-1.769, -0.34, 9.775], [-4.129, -2.384, 9.775], [-6.488, 0.34, 8.714], [-1.769, 4.427, 8.714], [-5.898, -2.724, 8.714], [-4.129, 2.384, 8.714], [-1.18, 1.362, 8.714], [-7.078, 3.405, 8.714], [-3.539, -0.681, 8.714], [-2.359, 7.491, 8.714], [-4.718, 5.448, 8.714], [-1.18, 6.129, 7.0], [-3.539, 4.086, 7.0], [-0.59, 3.065, 7.0], [-5.898, 2.043, 7.0], [-2.949, 1.022, 7.0], [0.0, 0.0, 7.0], [-5.308, -1.022, 7.0], [-2.359, -2.043, 7.0], [-4.718, -4.086, 7.0]]}, "structure_after_dft": {"cell_A": [[-1.769, 9.194, 0.0], [-7.078, -6.129, 0.0], [0.0, 0.0, 29.367]], "symbols": ["Mo", "Te", "Te", "Mo", "Te", "Te", "Mo", "Te", "Te", "Mo", "Te", "Te", "Mo", "Te", "Te", "Mo", "Te", "Te", "Mo", "Te", "Te", "Cl", "Cl", "Cl", "Cl", "Cl", "Cl", "Cl", "Cl", "Cl", "Ti", "Ti", "Ti", "Ti", "Ti", "Ti", "Ti", "Ti", "Ti", "C", "C", "C", "C", "C", "C", "C", "C", "C", "Ti", "Ti", "Ti", "Ti", "Ti", "Ti", "Ti", "Ti", "Ti", "C", "C", "C", "C", "C", "C", "C", "C", "C", "Ti", "Ti", "Ti", "Ti", "Ti", "Ti", "Ti", "Ti", "Ti", "Cl", "Cl", "Cl", "Cl", "Cl", "Cl", "Cl", "Cl", "Cl"], "positions_A": [[-7.061, 4.624, 20.532], [-7.064, 6.667, 22.325], [-7.062, 6.664, 18.733], [-8.832, 7.688, 20.528], [-8.832, 9.729, 22.325], [-8.83, 9.733, 18.734], [-5.294, 7.685, 20.532], [-5.295, 9.729, 22.325], [-5.297, 9.727, 18.74], [-7.064, 10.754, 20.532], [-7.063, 12.795, 22.328], [-7.063, 12.796, 18.733], [-1.752, 7.688, 20.532], [-1.755, 9.732, 22.325], [-1.755, 9.736, 18.742], [-3.527, 10.754, 20.532], [-3.523, 12.796, 22.325], [-3.529, 12.796, 18.734], [-5.294, 13.815, 20.533], [-5.292, 15.86, 22.326], [-5.289, 15.856, 18.739], [-1.185, 6.128, 15.097], [-3.538, 4.089, 15.103], [-0.585, 3.062, 15.096], [-5.897, 2.041, 15.102], [-2.942, 1.026, 15.087], [-0.0, -0.006, 15.083], [-5.308, -1.017, 15.099], [-2.365, -2.038, 15.087], [-4.719, -4.089, 15.102], [-7.667, 1.701, 13.379], [-2.95, 5.789, 13.38], [-7.077, -1.362, 13.381], [-5.308, 3.746, 13.383], [-2.358, 2.726, 13.38], [-6.487, -4.427, 13.379], [-4.718, 0.682, 13.38], [-1.769, -0.34, 13.375], [-4.13, -2.383, 13.38], [-6.487, 0.34, 12.342], [-1.769, 4.428, 12.342], [-5.898, -2.724, 12.342], [-4.128, 2.385, 12.343], [-1.179, 1.364, 12.34], [-7.076, 3.405, 12.343], [-3.54, -0.681, 12.341], [-2.358, 7.491, 12.34], [-4.719, 5.448, 12.343], [-1.179, 6.129, 11.068], [-3.539, 4.086, 11.069], [-0.59, 3.065, 11.068], [-5.897, 2.043, 11.069], [-2.949, 1.022, 11.067], [0.001, 0.0, 11.067], [-5.308, -1.022, 11.068], [-2.359, -2.043, 11.067], [-4.718, -4.086, 11.069], [-7.667, 1.703, 9.793], [-2.949, 5.789, 9.793], [-7.078, -1.362, 9.793], [-5.308, 3.746, 9.793], [-2.359, 2.724, 9.793], [-6.488, -4.427, 9.793], [-4.718, 0.681, 9.793], [-1.769, -0.34, 9.793], [-4.129, -2.384, 9.793], [-6.488, 0.34, 8.756], [-1.769, 4.427, 8.756], [-5.898, -2.724, 8.756], [-4.129, 2.384, 8.756], [-1.18, 1.362, 8.756], [-7.078, 3.405, 8.756], [-3.539, -0.681, 8.756], [-2.359, 7.491, 8.756], [-4.718, 5.448, 8.756], [-1.18, 6.129, 7.041], [-3.539, 4.086, 7.041], [-0.59, 3.065, 7.041], [-5.898, 2.043, 7.041], [-2.949, 1.022, 7.041], [0.0, 0.0, 7.041], [-5.308, -1.022, 7.041], [-2.359, -2.043, 7.041], [-4.718, -4.086, 7.041]]}}, {"contact_thickness": "1 layer", "contact_strains": [0.0053, 0.0053], "area_A2": 140.99, "weight": 0.757, "values": {"electron_barrier_eV": 0.907, "hole_barrier_eV": 0.469, "work_function_of_slab_underside_eV": 4.539, "vacuum_level_change_on_adding_sheet_eV": 0.077, "rigid_work_of_separation_J_per_m2": 0.261, "spacing_between_outer_planes_A": 3.63}, "largest_force_eV_per_A": 0.002, "structure_from_learned_potential": {"cell_A": [[-3.539, 12.259, 0.0], [-8.847, -9.194, 0.0], [0.0, 0.0, 29.252]], "symbols": ["Mo", "Te", "Te", "Mo", "Te", "Te", "Mo", "Te", "Te", "Mo", "Te", "Te", "Mo", "Te", "Te", "Mo", "Te", "Te", "Mo", "Te", "Te", "Mo", "Te", "Te", "Mo", "Te", "Te", "Mo", "Te", "Te", "Mo", "Te", "Te", "Mo", "Te", "Te", "Mo", "Te", "Te", "Cl", "Cl", "Cl", "Cl", "Cl", "Cl", "Cl", "Cl", "Cl", "Cl", "Cl", "Cl", "Cl", "Cl", "Cl", "Cl", "Ti", "Ti", "Ti", "Ti", "Ti", "Ti", "Ti", "Ti", "Ti", "Ti", "Ti", "Ti", "Ti", "Ti", "Ti", "Ti", "C", "C", "C", "C", "C", "C", "C", "C", "C", "C", "C", "C", "C", "C", "C", "C", "Ti", "Ti", "Ti", "Ti", "Ti", "Ti", "Ti", "Ti", "Ti", "Ti", "Ti", "Ti", "Ti", "Ti", "Ti", "Ti", "C", "C", "C", "C", "C", "C", "C", "C", "C", "C", "C", "C", "C", "C", "C", "C", "Ti", "Ti", "Ti", "Ti", "Ti", "Ti", "Ti", "Ti", "Ti", "Ti", "Ti", "Ti", "Ti", "Ti", "Ti", "Ti", "Cl", "Cl", "Cl", "Cl", "Cl", "Cl", "Cl", "Cl", "Cl", "Cl", "Cl", "Cl", "Cl", "Cl", "Cl", "Cl"], "positions_A": [[-8.282, -6.928, 20.454], [-8.284, -4.888, 22.249], [-8.282, -4.887, 18.653], [-10.051, -3.859, 20.455], [-10.053, -1.819, 22.25], [-10.052, -1.813, 18.654], [-11.823, -0.792, 20.458], [-11.824, 1.248, 22.25], [-11.823, 1.249, 18.654], [-6.518, -3.863, 20.459], [-6.515, -1.821, 22.251], [-6.52, -1.822, 18.656], [-8.285, -0.796, 20.459], [-8.282, 1.245, 22.251], [-8.279, 1.244, 18.657], [-10.054, 2.267, 20.457], [-10.053, 4.306, 22.25], [-10.048, 4.303, 18.655], [-4.75, -0.795, 20.456], [-4.741, 1.246, 22.249], [-4.744, 1.247, 18.653], [-6.512, 2.268, 20.458], [-6.509, 4.309, 22.252], [-6.504, 4.31, 18.661], [-8.283, 5.328, 20.46], [-8.284, 7.372, 22.252], [-8.287, 7.369, 18.666], [-1.21, -0.797, 20.454], [-1.206, 1.245, 22.246], [-1.206, 1.246, 18.654], [-2.976, 2.271, 20.453], [-2.971, 4.311, 22.248], [-2.968, 4.317, 18.653], [-4.741, 5.336, 20.458], [-4.744, 7.377, 22.251], [-4.744, 7.384, 18.662], [-6.518, 8.4, 20.459], [-6.517, 10.442, 22.249], [-6.524, 10.442, 18.655], [-2.654, 9.187, 15.006], [-4.868, 6.888, 14.993], [-1.772, 6.125, 15.007], [-7.087, 4.603, 14.995], [-3.991, 3.828, 15.004], [-0.888, 3.068, 15.009], [-9.295, 2.303, 15.007], [-6.198, 1.537, 15.006], [-3.095, 0.764, 15.007], [0.002, 0.002, 15.007], [-8.403, -0.765, 15.009], [-5.3, -1.528, 15.005], [-2.204, -2.303, 14.999], [-7.515, -3.824, 15.006], [-4.417, -4.591, 14.993], [-6.636, -6.884, 15.002], [-11.058, 1.789, 13.304], [-4.421, 8.683, 13.299], [-10.172, -1.276, 13.305], [-6.634, 6.387, 13.296], [-3.537, 5.618, 13.3], [-9.288, -4.34, 13.304], [-8.848, 4.089, 13.301], [-5.751, 3.322, 13.301], [-2.654, 2.555, 13.304], [-8.404, -7.403, 13.304], [-7.962, 1.024, 13.305], [-4.864, 0.258, 13.304], [-1.767, -0.509, 13.303], [-7.075, -2.04, 13.304], [-3.978, -2.806, 13.299], [-6.192, -5.104, 13.3], [-9.731, 0.51, 12.273], [-3.094, 7.405, 12.27], [-8.845, -2.554, 12.273], [-5.307, 5.106, 12.268], [-2.21, 4.34, 12.272], [-7.962, -5.618, 12.272], [-7.521, 2.809, 12.271], [-4.422, 2.043, 12.272], [-1.326, 1.278, 12.273], [-10.618, 3.576, 12.272], [-6.634, -0.254, 12.273], [-3.536, -1.019, 12.271], [-3.979, 10.472, 12.271], [-5.749, -3.318, 12.27], [-6.191, 8.174, 12.268], [-8.406, 5.875, 12.268], [-2.652, 9.196, 11.001], [-4.864, 6.897, 10.999], [-1.767, 6.131, 11.001], [-7.077, 4.598, 11.0], [-3.98, 3.832, 11.001], [-0.884, 3.067, 11.002], [-9.289, 2.3, 11.001], [-6.192, 1.534, 11.001], [-3.095, 0.769, 11.002], [0.001, 0.002, 11.002], [-8.403, -0.764, 11.002], [-5.307, -1.529, 11.001], [-2.21, -2.296, 11.0], [-7.519, -3.828, 11.001], [-4.423, -4.594, 10.999], [-6.635, -6.893, 11.001], [-11.059, 1.788, 9.732], [-4.424, 8.683, 9.732], [-10.174, -1.277, 9.732], [-6.635, 6.385, 9.732], [-3.539, 5.619, 9.732], [-9.289, -4.342, 9.732], [-8.847, 4.086, 9.732], [-5.75, 3.32, 9.732], [-2.654, 2.554, 9.732], [-8.405, -7.406, 9.732], [-7.962, 1.022, 9.732], [-4.866, 0.255, 9.732], [-1.769, -0.511, 9.732], [-7.078, -2.043, 9.732], [-3.981, -2.809, 9.732], [-6.193, -5.108, 9.732], [-9.732, 0.511, 8.694], [-3.096, 7.406, 8.694], [-8.847, -2.554, 8.694], [-5.308, 5.108, 8.694], [-2.212, 4.342, 8.694], [-7.962, -5.619, 8.694], [-7.52, 2.809, 8.694], [-4.424, 2.043, 8.694], [-1.327, 1.277, 8.694], [-10.616, 3.576, 8.694], [-6.635, -0.255, 8.694], [-3.539, -1.022, 8.694], [-3.981, 10.471, 8.694], [-5.75, -3.32, 8.694], [-6.193, 8.172, 8.694], [-8.405, 5.874, 8.694], [-2.654, 9.194, 7.0], [-4.866, 6.896, 7.0], [-1.769, 6.129, 7.0], [-7.078, 4.597, 7.0], [-3.981, 3.831, 7.0], [-0.885, 3.065, 7.0], [-9.289, 2.298, 7.0], [-6.193, 1.532, 7.0], [-3.096, 0.766, 7.0], [0.0, 0.0, 7.0], [-8.405, -0.766, 7.0], [-5.308, -1.532, 7.0], [-2.212, -2.298, 7.0], [-7.52, -3.831, 7.0], [-4.424, -4.597, 7.0], [-6.635, -6.896, 7.0]]}, "structure_after_dft": {"cell_A": [[-3.539, 12.259, 0.0], [-8.847, -9.194, 0.0], [0.0, 0.0, 29.252]], "symbols": ["Mo", "Te", "Te", "Mo", "Te", "Te", "Mo", "Te", "Te", "Mo", "Te", "Te", "Mo", "Te", "Te", "Mo", "Te", "Te", "Mo", "Te", "Te", "Mo", "Te", "Te", "Mo", "Te", "Te", "Mo", "Te", "Te", "Mo", "Te", "Te", "Mo", "Te", "Te", "Mo", "Te", "Te", "Cl", "Cl", "Cl", "Cl", "Cl", "Cl", "Cl", "Cl", "Cl", "Cl", "Cl", "Cl", "Cl", "Cl", "Cl", "Cl", "Ti", "Ti", "Ti", "Ti", "Ti", "Ti", "Ti", "Ti", "Ti", "Ti", "Ti", "Ti", "Ti", "Ti", "Ti", "Ti", "C", "C", "C", "C", "C", "C", "C", "C", "C", "C", "C", "C", "C", "C", "C", "C", "Ti", "Ti", "Ti", "Ti", "Ti", "Ti", "Ti", "Ti", "Ti", "Ti", "Ti", "Ti", "Ti", "Ti", "Ti", "Ti", "C", "C", "C", "C", "C", "C", "C", "C", "C", "C", "C", "C", "C", "C", "C", "C", "Ti", "Ti", "Ti", "Ti", "Ti", "Ti", "Ti", "Ti", "Ti", "Ti", "Ti", "Ti", "Ti", "Ti", "Ti", "Ti", "Cl", "Cl", "Cl", "Cl", "Cl", "Cl", "Cl", "Cl", "Cl", "Cl", "Cl", "Cl", "Cl", "Cl", "Cl", "Cl"], "positions_A": [[-8.284, -6.929, 20.408], [-8.286, -4.887, 22.206], [-8.285, -4.885, 18.614], [-10.051, -3.858, 20.411], [-10.053, -1.817, 22.208], [-10.053, -1.812, 18.615], [-11.821, -0.792, 20.415], [-11.824, 1.25, 22.207], [-11.823, 1.25, 18.615], [-6.519, -3.863, 20.414], [-6.517, -1.82, 22.208], [-6.521, -1.821, 18.616], [-8.284, -0.796, 20.414], [-8.282, 1.246, 22.208], [-8.28, 1.244, 18.615], [-10.051, 2.265, 20.412], [-10.055, 4.308, 22.207], [-10.048, 4.304, 18.617], [-4.75, -0.796, 20.412], [-4.742, 1.246, 22.206], [-4.745, 1.245, 18.614], [-6.512, 2.265, 20.414], [-6.51, 4.309, 22.209], [-6.507, 4.309, 18.624], [-8.282, 5.328, 20.417], [-8.287, 7.374, 22.21], [-8.287, 7.371, 18.627], [-1.208, -0.795, 20.41], [-1.207, 1.247, 22.203], [-1.207, 1.246, 18.61], [-2.974, 2.269, 20.408], [-2.972, 4.311, 22.206], [-2.971, 4.317, 18.616], [-4.741, 5.335, 20.416], [-4.744, 7.379, 22.21], [-4.745, 7.383, 18.626], [-6.518, 8.399, 20.418], [-6.517, 10.444, 22.207], [-6.523, 10.441, 18.619], [-2.654, 9.185, 14.99], [-4.868, 6.888, 14.972], [-1.772, 6.123, 14.991], [-7.086, 4.602, 14.975], [-3.99, 3.828, 14.986], [-0.886, 3.066, 14.995], [-9.294, 2.302, 14.993], [-6.198, 1.536, 14.993], [-3.095, 0.765, 14.994], [0.002, -0.001, 14.994], [-8.403, -0.766, 14.998], [-5.3, -1.53, 14.989], [-2.204, -2.305, 14.981], [-7.514, -3.825, 14.99], [-4.417, -4.592, 14.971], [-6.635, -6.886, 14.984], [-11.059, 1.787, 13.298], [-4.422, 8.681, 13.291], [-10.174, -1.279, 13.299], [-6.636, 6.385, 13.286], [-3.539, 5.616, 13.293], [-9.289, -4.342, 13.298], [-8.849, 4.088, 13.293], [-5.753, 3.32, 13.294], [-2.654, 2.553, 13.298], [-8.405, -7.405, 13.298], [-7.964, 1.022, 13.3], [-4.865, 0.257, 13.298], [-1.768, -0.511, 13.297], [-7.076, -2.042, 13.298], [-3.979, -2.808, 13.291], [-6.192, -5.106, 13.292], [-9.732, 0.51, 12.279], [-3.094, 7.404, 12.275], [-8.846, -2.554, 12.279], [-5.308, 5.106, 12.272], [-2.21, 4.34, 12.277], [-7.963, -5.618, 12.277], [-7.522, 2.808, 12.276], [-4.424, 2.043, 12.277], [-1.327, 1.277, 12.278], [-10.619, 3.575, 12.277], [-6.635, -0.254, 12.279], [-3.538, -1.019, 12.276], [-3.98, 10.471, 12.276], [-5.75, -3.317, 12.275], [-6.192, 8.173, 12.271], [-8.407, 5.874, 12.272], [-2.653, 9.194, 11.014], [-4.865, 6.895, 11.011], [-1.768, 6.129, 11.014], [-7.078, 4.596, 11.012], [-3.981, 3.83, 11.014], [-0.885, 3.065, 11.015], [-9.29, 2.298, 11.015], [-6.194, 1.532, 11.015], [-3.096, 0.767, 11.015], [0.0, 0.0, 11.015], [-8.404, -0.766, 11.016], [-5.308, -1.531, 11.014], [-2.211, -2.298, 11.013], [-7.52, -3.83, 11.014], [-4.424, -4.596, 11.011], [-6.636, -6.895, 11.013], [-11.059, 1.788, 9.751], [-4.424, 8.683, 9.751], [-10.174, -1.277, 9.751], [-6.635, 6.385, 9.751], [-3.539, 5.619, 9.751], [-9.289, -4.342, 9.751], [-8.847, 4.086, 9.751], [-5.75, 3.32, 9.751], [-2.654, 2.554, 9.751], [-8.405, -7.406, 9.751], [-7.962, 1.022, 9.751], [-4.866, 0.255, 9.751], [-1.769, -0.511, 9.751], [-7.078, -2.043, 9.751], [-3.981, -2.809, 9.751], [-6.193, -5.108, 9.751], [-9.732, 0.511, 8.732], [-3.096, 7.406, 8.732], [-8.847, -2.554, 8.732], [-5.308, 5.108, 8.732], [-2.212, 4.342, 8.732], [-7.962, -5.619, 8.732], [-7.52, 2.809, 8.732], [-4.424, 2.043, 8.732], [-1.327, 1.277, 8.732], [-10.616, 3.576, 8.732], [-6.635, -0.255, 8.732], [-3.539, -1.022, 8.732], [-3.981, 10.471, 8.732], [-5.75, -3.32, 8.732], [-6.193, 8.172, 8.732], [-8.405, 5.874, 8.732], [-2.654, 9.194, 7.04], [-4.866, 6.896, 7.04], [-1.769, 6.129, 7.04], [-7.078, 4.597, 7.04], [-3.981, 3.831, 7.04], [-0.885, 3.065, 7.04], [-9.289, 2.298, 7.04], [-6.193, 1.532, 7.04], [-3.096, 0.766, 7.04], [0.0, 0.0, 7.04], [-8.405, -0.766, 7.04], [-5.308, -1.532, 7.04], [-2.212, -2.298, 7.04], [-7.52, -3.831, 7.04], [-4.424, -4.597, 7.04], [-6.635, -6.896, 7.04]]}}], "run_times": ["starting structure from the learned potential PET-MAD, 2 runs (84 to 151 atoms): 36 to 63 s each on 16 vCPUs (AMD EPYC).", "r²SCAN+rVV10 relaxation in our DFT code (84 atoms): 270 s on 16 vCPUs (AMD EPYC).", "r²SCAN+rVV10 single point in our DFT code, 2 runs (84 to 151 atoms): 175 to 567 s each on 60 vCPUs (AMD EPYC, Intel Xeon).", "r²SCAN+rVV10 single points on the whole and its two parts in our DFT code (84 atoms): 176 s on 16 vCPUs (AMD EPYC).", "r²SCAN+rVV10 relaxation in our DFT code (151 atoms): 634 s on 60 vCPUs (AMD EPYC).", "r²SCAN+rVV10 single points on the whole and its two parts in our DFT code (151 atoms): 146 s on 60 vCPUs (AMD EPYC)."]}